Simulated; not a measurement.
{"defect": "Ga in place of Hf", "place": "1.2 Å into the amorphous HfO₂ from interface 2, amorphous In₃GaZn₂O₈ over amorphous HfO₂", "stack": "amorphous HfO₂ on amorphous In₃GaZn₂O₈", "series": ["Ga on the Hf site of amorphous HfO₂ in a stack of amorphous HfO₂ on amorphous In₃GaZn₂O₈, by its depth at interface 2, amorphous In₃GaZn₂O₈ over amorphous HfO₂"], "model": "The clean cell has 260 atoms and is 11.0 × 11.0 Å in the plane. It repeats 14 Å of amorphous In₃GaZn₂O₈ and 12 Å of amorphous HfO₂, with no vacuum. The periodic stack has 14 Å of amorphous In₃GaZn₂O₈ and 12 Å of amorphous HfO₂, with two abrupt interfaces and no hydrogen. Both glasses were melted and quenched together, with walls to keep their cations from mixing, on the learned potential NEP89, and then annealed on the learned potential PET-MAD, while a restraint kept the layers from polarising along the normal. This one was chosen from 8 that r²SCAN relaxed, by their energies, gaps, built-in fields and odd coordinations. It was quenched as InGaZnO₄, and In then replaced half of the Ga, evenly in depth and on the sites with more neighbours. r²SCAN aged it by keeping whichever of 812 local disturbances lowered it, and relaxed its atoms and its period at a fixed area. The glass rearranged on that replacement, with atoms moving by up to 2.3 Å, so a site may have other neighbours than in the InGaZnO₄ stack. The disorder of so small a cell leaves a built-in field of about 0.4 V/nm in the amorphous In₃GaZn₂O₈, in r²SCAN. It is one model of many possible local structures.", "method": "Plane-wave PAW DFT in our DFT code, with waves that fade out about a cutoff of 510 eV and end at 561, the one k-point (¼, ¼, ¼) and 0.01 eV of Gaussian smearing. The meta-GGA r²SCAN and the screened hybrid HSE06 each relaxed all the atoms, at a fixed lattice. The learned potential PET-MAD, which knows no charge, relaxed 44 starts near this site and proposed 14 forms. Rough neutral single points, and then the relaxed states' orbitals, suggested which charges could be stable with the Fermi level between about -0.2 and 3.9 eV on HSE06's scale below. No charge past ±4 was tried, nor past ±2 in a cell that differs from the clean one only by an O atom or an added H. r²SCAN relaxed the likeliest forms, and some that were built by rule, with the charge +3, +2, +1, 0 or −1. In each charge that it held, it also relaxed any new form among the lowest two that another learned potential found from those forms and 32 or more distortions. That search had two rounds, whose starts and forms are counted together, repeats included. The second had more and other distortions, and handed up to twice as many forms to r²SCAN. HSE06 relaxed the lowest of them and further starts, with the charge +1, 0 or −1. Each charge's lowest state was then solved again, in every functional, with a free spin and a search for lower electronic states. A charge counts only if it stays at the defect. Its periodic images are removed by this study's own solution of Komsa and Pasquarello's model, with a Gaussian charge and a fitted dipole between layers of calculated permittivity, lined up at the far atoms. As a check, HSE06 relaxed each state again in a cell of twice the area, without that search. A layer's band edges are calculated apart, in the same functional on a k-mesh, and lined up by the potential at its inner atoms. They are the bulk material's, and lack a thin layer's confinement, though a monolayer's are those of the lone sheet. A crystal's have r²SCAN's shift from spin–orbit coupling, which nothing else has, and a glass's lie in the tails of its bands. No energy has vibrations or temperature.", "known_errors": "Against 10 measured levels of dangling bonds at Si and SiC under SiO₂, HSE06 was 0.58 eV off on average (28% of the gap). That failed our check, as it did no better between like cases than predicting no change. On Si its +1/0 levels were on average 0.31 eV too low (28%), and its 0/−1 levels 0.13 eV too high (12%). On SiC those of a C adatom over a second-layer C, which may not be the measured centre, were 2.01 eV too high (62%). Against 46 measured levels of main-group defects in bulk crystals, placed in the middle of such stacks' channels, HSE06 gave a value for 43, and was 0.13 eV off on average (7% of the gap). That missed our marks, but beat predicting no change between like cases. Against 24 measured levels of transition metals placed likewise, HSE06 was 0.18 eV off on average (13% of the gap). That passed our check. Against 9 measured levels in insulators, which are less surely assigned, HSE06 gave a value for 7, and was 0.54 eV off on average (8% of the insulator's calculated gap), mostly too low. That missed our marks, but beat predicting no change between like cases. Against 36 measured valence offsets at insulators, HSE06 was 0.73 eV off on average (36% of their size), mostly too low. That missed our marks, but beat predicting no change between like cases. HSE06's isotropic hyperfine couplings were a median of 22% from 9 measured ones. That missed our marks, but beat predicting no change between like cases. A 4×4 k-mesh moved r²SCAN's formation energies of seven defects by up to 0.03 eV (about 1%) in a stack on Si that is 12 Å wide, and a Si vacancy's by 0.18 eV (about 5%) in one of 11 Å. The search for forms had one round unless the method says two, and it can miss a lower one, above all in a glass. After one round, a harder search put some charge over 0.1 eV lower in r²SCAN in 18 of 70 random defects, by 0.55 eV on average (19% of those formation energies) and up to 1.3. After two, a third round did so in 8 of 50 others, by 0.47 eV on average (23% of those formation energies) and up to 1.0. A state with fewer than two unpaired electrons had our DFT code's light search for lower electronic states, and its standard one lowered none of 180 such states. In 139 defects, VASP's r²SCAN levels on the same structures differed by 0.02 eV on average (0.8% of the first layer's HSE06 gap).", "notes": ["In charge −1 the atoms ended in different forms in HSE06 and r²SCAN, so part of their difference is one of structure.", "In HSE06's charge +1 the stack's own anions have bonded to each other (O207–O238), which takes two holes. A level that makes such a bond may be the stack's own, and the search reaches it beside only some defects.", "The defect may have further levels in its own layer's wider gap, since a charge whose orbital lies in the bands of amorphous In₃GaZn₂O₈ can't be kept on it here."], "conventions": "Edges, levels and orbitals count from each functional's own valence edge of amorphous In₃GaZn₂O₈, where that layer comes nearest to the defect. A formation energy has the Fermi level there, and exchanges atoms with α-Ga and hcp Hf. A solid element has its r²SCAN structure, a dense k-mesh, and no spin unless it's Cr, Mn, Fe, Co or Ni. A hybrid's energy for a metal is a doubtful zero, as the program often warned there of an unstable state, and its search lowered Co and Ni by 0.1 to 0.3 eV an atom. Atoms keep their numbers in the clean stack. The near atoms' places count from the defect's centre, with z across the layers. Each is at its periodic image nearest that, so a bond may cross the cell's edge. An IAO charge is an atom's charge in our DFT code's intrinsic atomic orbitals. A distortion includes any shift of whole layers against each other, which so small a cell can exaggerate.", "the_site_in_the_clean_stack_in_HSE06": {"atoms": [{"atom": "Hf149", "bonds_angstrom": ["O 1.996", "O 2.037", "O 2.062", "O 2.147", "O 2.148", "O 2.152"], "iao_charge": 1.52}]}, "band_edges_eV": {"HSE06": {"amorphous In₃GaZn₂O₈": {"valence": 0.0, "conduction": 2.26}, "amorphous HfO₂": {"valence": 0.05, "conduction": 5.6}}, "HISS": {"amorphous In₃GaZn₂O₈": {"valence": 0.0, "conduction": 3.19}, "amorphous HfO₂": {"valence": 0.05, "conduction": 6.4}}, "TASK": {"amorphous In₃GaZn₂O₈": {"valence": 0.0, "conduction": 2.07}, "amorphous HfO₂": {"valence": -0.13, "conduction": 5.18}}, "r²SCAN": {"amorphous In₃GaZn₂O₈": {"valence": 0.0, "conduction": 1.18}, "amorphous HfO₂": {"valence": -0.06, "conduction": 4.39}}}, "lowest held charges as the Fermi level rises through the gap of amorphous In₃GaZn₂O₈": {"HSE06": ["+1", "−1"], "HISS": ["+1", "−1"], "TASK": ["+1", "−1"], "r²SCAN": ["+1", "−1"]}, "charge_transition_levels": [{"charges": "+1/0", "eV": {"HSE06": 2.14, "HISS": 2.75, "TASK": 0.67, "r²SCAN": 0.96}, "against amorphous In₃GaZn₂O₈": {"in the gap": ["HSE06", "HISS", "TASK", "r²SCAN"]}, "in_HSE06": {"both_charges_can_be_the_lowest": false, "mass_weighted_distortion_angstrom_root_u": 12.0, "note": "The two charges differ in their bonds, so the distortion and any relaxation energy include that rebonding, which may have a barrier.", "from the edges of amorphous In₃GaZn₂O₈, eV": {"over_valence": 2.14, "under_conduction": 0.13}, "from the edges of amorphous HfO₂, eV": {"over_valence": 2.09, "under_conduction": 3.47}, "eV in a cell of twice the area": 2.14}}, {"charges": "+1/−1", "eV": {"HSE06": 1.7, "HISS": 2.25, "TASK": 0.57, "r²SCAN": 0.73}, "against amorphous In₃GaZn₂O₈": {"in the gap": ["HSE06", "HISS", "TASK", "r²SCAN"]}, "in_HSE06": {"both_charges_can_be_the_lowest": true, "mass_weighted_distortion_angstrom_root_u": 14.7, "note": "The two charges differ in their bonds, so the distortion and any relaxation energy include that rebonding, which may have a barrier.", "from the edges of amorphous In₃GaZn₂O₈, eV": {"over_valence": 1.7, "under_conduction": 0.57}, "from the edges of amorphous HfO₂, eV": {"over_valence": 1.65, "under_conduction": 3.91}, "eV in a cell of twice the area": 1.71}}, {"charges": "0/−1", "eV": {"HSE06": 1.26, "HISS": 1.74, "TASK": 0.47, "r²SCAN": 0.5}, "against amorphous In₃GaZn₂O₈": {"in the gap": ["HSE06", "HISS", "TASK", "r²SCAN"]}, "in_HSE06": {"both_charges_can_be_the_lowest": false, "mass_weighted_distortion_angstrom_root_u": 16.4, "note": "The two charges differ in their bonds, so the distortion and any relaxation energy include that rebonding, which may have a barrier.", "from the edges of amorphous In₃GaZn₂O₈, eV": {"over_valence": 1.26, "under_conduction": 1.0}, "from the edges of amorphous HfO₂, eV": {"over_valence": 1.21, "under_conduction": 4.34}, "at the fixed atoms of charge 0": {"vertical_level_eV": 2.82, "relaxation_energy_eV": 1.56}, "eV in a cell of twice the area": 1.28}}], "U = E(q+1) + E(q−1) − 2E(q), in eV, by q": {"0": {"HSE06": -0.88, "HISS": -1.01, "TASK": -0.2, "r²SCAN": -0.46}}, "charge_states": [{"charge": "+1", "formation_energy_eV": {"HSE06": 4.92, "HISS": 4.71, "r²SCAN": 6.1}, "in_HSE06": {"net_spin_moment_mu_B": 0, "atoms": [{"atom": "Ga261", "bonds_angstrom": {"O256": 1.847, "O244": 1.855, "O108": 1.883, "O183": 1.942, "O238": 2.093}, "iao_charge": 1.04}, {"atom": "In32", "bonds_angstrom": {"O70": 2.12, "O231": 2.124, "O75": 2.15, "O93": 2.199, "O192": 2.277, "O233": 2.302}, "iao_charge": 1.18, "iao_charge_in_the_clean_stack": 1.17}, {"atom": "O230", "bonds_angstrom": {"Zn50": 1.906, "Hf155": 2.048, "In35": 2.113}, "bond_angles_degrees": [98.1, 126.2, 129.6], "iao_charge": -0.97, "iao_charge_in_the_clean_stack": -0.99}, {"atom": "In39", "bonds_angstrom": {"O125": 2.061, "O225": 2.157, "O70": 2.177, "O102": 2.186, "O181": 2.272}, "iao_charge": 1.19, "iao_charge_in_the_clean_stack": 1.18}, {"atom": "O61", "bonds_angstrom": {"Hf151": 2.032, "Hf150": 2.086, "In31": 2.308}, "bond_angles_degrees": [96.6, 103.6, 124.7], "iao_charge": -0.78, "iao_charge_in_the_clean_stack": -0.78}, {"atom": "O108", "bonds_angstrom": {"Ga261": 1.883, "Hf150": 2.055, "Hf156": 2.213}, "bond_angles_degrees": [96.3, 127.1, 130.1], "iao_charge": -0.78, "iao_charge_in_the_clean_stack": -0.78}, {"atom": "Hf148", "bonds_angstrom": {"O216": 2.01, "O74": 2.02, "O99": 2.024, "O98": 2.07, "O86": 2.206, "O94": 2.333}, "iao_charge": 1.57, "iao_charge_in_the_clean_stack": 1.54}, {"atom": "Hf155", "bonds_angstrom": {"O256": 2.039, "O230": 2.048, "O186": 2.075, "O192": 2.101, "O189": 2.159, "O125": 2.347, "O106": 2.41}, "iao_charge": 1.55, "iao_charge_in_the_clean_stack": 1.55}], "new_bonds_angstrom": {"In27–O240": 2.28, "In31–O61": 2.31, "In35–O230": 2.11, "Zn49–O99": 2.17, "O108–Ga261": 1.88, "O183–Ga261": 1.94, "O207–O238": 1.44, "O238–Ga261": 2.09, "O244–Ga261": 1.86, "O256–Ga261": 1.85}, "broken_bonds_angstrom": {"In32–O230": 3.27, "In39–O61": 3.06, "O108–Hf148": 3.2, "Hf155–O238": 3.68}, "largest_move_of_a_host_atom_angstrom": {"within 5 Å": 0.97, "beyond": 0.42}, "included_correction_for_periodic_images_eV": 0.02, "near_atoms_angstrom": {"Ga261": [0.16, -0.07, -0.58], "O238": [-0.04, 0.15, 1.49], "O108": [-0.94, 1.41, -0.96], "O244": [-0.41, -1.83, -0.68], "O256": [1.97, 0.17, -0.29], "O207": [-1.48, 0.27, 1.51], "O183": [0.31, -0.15, -2.51], "Zn46": [0.67, 1.79, 2.31], "In31": [-2.47, -1.75, 1.4], "Hf150": [-2.87, 1.72, -0.33], "O62": [-0.69, -2.7, 1.88], "Hf155": [3.19, -1.29, 0.45], "Hf156": [0.04, 1.95, -2.88], "Hf175": [-0.22, -2.02, -2.96], "In35": [0.62, -1.53, 3.19], "O230": [2.51, -1.08, 2.37], "Hf169": [0.32, -3.62, 0.05], "O99": [1.05, 3.32, 1.23], "O186": [2.03, -2.96, 0.87], "O61": [-3.69, 0.06, 0.63], "O74": [-1.97, 3.38, 0.71], "O189": [3.08, -2.43, -1.39], "O216": [-0.14, 3.81, -1.8], "O125": [4.12, 0.79, 0.99], "Hf148": [-0.29, 4.35, 0.12], "O106": [4.45, -0.27, -1.33], "Zn50": [3.02, 0.29, 3.59], "O75": [-3.4, -0.92, 3.19], "Hf151": [-4.64, -0.93, -0.87], "O86": [-1.33, -4.8, -0.49], "O225": [-4.51, 2.8, 0.69], "O98": [0.19, -5.17, 1.49], "O181": [-3.64, 2.53, 3.15], "O233": [-3.78, -3.31, 2.28], "O192": [5.16, -1.94, 0.77], "O94": [1.54, -5.37, -0.56], "In39": [5.4, 1.8, 2.26], "O70": [5.01, 0.14, 3.61], "In32": [-5.36, -1.79, 2.99], "O231": [4.62, -3.64, 2.8], "O102": [4.91, 3.08, 3.96], "O93": [-4.88, -2.05, 5.12]}}, "change of HSE06's formation energy in a cell of twice the area, eV": 0.02, "higher_forms_without_the_electronic_search": {"HSE06": [{"eV_higher": 0.18, "net_spin_moment_mu_B": 0, "new_bonds_angstrom": {"In27–O240": 2.38, "In35–O230": 2.08, "Zn46–O125": 2.17, "Zn46–O230": 2.12, "Zn46–O256": 2.3, "Zn49–O99": 2.13, "O108–Ga261": 1.9, "O183–Ga261": 1.94, "O207–O238": 1.45, "O238–Ga261": 1.96, "O244–Ga261": 1.88, "O256–Ga261": 1.88}, "broken_bonds_angstrom": {"In32–O230": 3.69, "In35–O238": 2.6, "Zn46–O81": 3.33, "Zn46–O238": 2.44, "O108–Hf148": 3.1, "Hf155–O238": 3.72}}], "r²SCAN": [{"eV_higher": 0.09, "net_spin_moment_mu_B": 0, "new_bonds_angstrom": {"In5–O260": 2.46, "In35–O230": 2.09, "Zn46–O125": 2.18, "Zn46–O230": 2.11, "Zn49–O99": 2.12, "O108–Ga261": 1.91, "Hf144–O195": 2.55, "O183–Ga261": 1.94, "O207–O238": 1.49, "O238–Ga261": 1.97, "O244–Ga261": 1.88, "O256–Ga261": 1.88}, "broken_bonds_angstrom": {"In5–O195": 3.24, "In32–O230": 3.71, "In35–O238": 2.6, "Zn46–O81": 3.28, "Zn46–O238": 2.37, "O108–Hf148": 3.06, "Hf155–O238": 3.71}}, {"eV_higher": 0.34, "net_spin_moment_mu_B": 0, "new_bonds_angstrom": {"In27–O240": 2.25, "In31–O61": 2.16, "In31–O238": 2.32, "In35–O230": 2.08, "Zn46–O207": 2.1, "O108–Ga261": 1.91, "O183–Ga261": 1.94, "O207–O238": 1.48, "O238–Ga261": 2.04, "O244–Ga261": 1.88, "O256–Ga261": 1.86}, "broken_bonds_angstrom": {"In31–O207": 3.11, "In32–O230": 3.4, "In35–O238": 2.7, "In39–O61": 3.42, "Zn46–O238": 2.76, "O108–Hf148": 3.13, "Hf155–O238": 4.09}}, {"eV_higher": 0.4, "net_spin_moment_mu_B": 0, "new_bonds_angstrom": {"In27–O240": 2.2, "In35–O230": 2.21, "Zn49–O99": 2.12, "O61–O207": 1.49, "O108–Ga261": 1.94, "Hf151–O207": 2.21, "O183–Ga261": 2.04, "O238–Ga261": 1.96, "O244–Ga261": 1.9, "O256–Ga261": 1.9}, "broken_bonds_angstrom": {"In27–O207": 3.53, "In32–O230": 3.02, "In39–O61": 2.63, "Hf155–O238": 3.73}}, {"eV_higher": 0.46, "net_spin_moment_mu_B": 0, "new_bonds_angstrom": {"O108–Ga261": 1.93, "O183–O246": 1.49, "O207–Ga261": 2.04, "O238–Ga261": 1.95, "O244–Ga261": 1.9, "O256–Ga261": 1.96}, "broken_bonds_angstrom": {"O108–Hf148": 3.24, "Hf167–O246": 2.92}}]}}, {"charge": "0", "formation_energy_eV": {"HSE06": 7.05, "HISS": 7.46, "r²SCAN": 7.05}, "in_HSE06": {"net_spin_moment_mu_B": 1, "atoms": [{"atom": "Ga261", "bonds_angstrom": {"O244": 1.894, "O108": 1.919, "O238": 1.949, "O256": 1.963, "O207": 2.062}, "iao_charge": 1.0}, {"atom": "O183", "bonds_angstrom": {"Hf175": 2.057, "Hf156": 2.129}, "bond_angles_degrees": [153.3], "iao_charge": -0.5, "iao_charge_in_the_clean_stack": -0.76}, {"atom": "O108", "bonds_angstrom": {"Ga261": 1.919, "Hf156": 2.102, "Hf150": 2.188}, "bond_angles_degrees": [109.6, 117.7, 129.7], "iao_charge": -0.79, "iao_charge_in_the_clean_stack": -0.78}, {"atom": "Hf148", "bonds_angstrom": {"O74": 2.009, "O99": 2.01, "O216": 2.015, "O98": 2.034, "O86": 2.262, "O94": 2.395}, "iao_charge": 1.56, "iao_charge_in_the_clean_stack": 1.54}], "new_bonds_angstrom": {"Zn49–O99": 2.24, "O108–Ga261": 1.92, "O207–Ga261": 2.06, "O238–Ga261": 1.95, "O244–Ga261": 1.89, "O256–Ga261": 1.96}, "broken_bonds_angstrom": {"O108–Hf148": 3.21}, "largest_move_of_a_host_atom_angstrom": {"within 5 Å": 0.51, "beyond": 0.37}, "hirshfeld_spins": {"O183": 0.66, "O246": 0.23}, "hyperfine_couplings_MHz": [{"atom": "O183", "isotope": "O-17", "isotropic": -57.5, "principal_values": [-284.2, 54.8, 56.9]}, {"atom": "O246", "isotope": "O-17", "isotropic": -66.3, "principal_values": [-149.7, -24.9, -24.3]}, {"atom": "O244", "isotope": "O-17", "isotropic": -8.4, "principal_values": [-21.1, -2.1, -2.0]}, {"atom": "O256", "isotope": "O-17", "isotropic": -4.6, "principal_values": [-11.1, -1.4, -1.3]}], "localised_orbitals": [{"eV": 2.64, "spin": "down", "filling": 0.0, "share_on_the_near_atoms": 0.71, "largest_shares": {"O183": 0.58, "O246": 0.2}}], "included_correction_for_periodic_images_eV": -0.01, "near_atoms_angstrom": {"Ga261": [0.0, 0.0, 0.0], "O244": [-0.27, -1.7, -0.78], "O108": [-0.85, 1.42, -0.96], "O238": [0.92, -0.11, 1.72], "O256": [1.88, 0.16, -0.55], "O207": [-1.75, 0.2, 1.07], "O183": [0.35, -0.07, -2.78], "Zn46": [0.83, 1.71, 2.29], "Hf155": [3.06, -1.18, 0.56], "Hf150": [-2.9, 1.68, -0.24], "O62": [-0.72, -2.72, 1.83], "In31": [-2.5, -1.81, 1.43], "Hf156": [0.02, 2.03, -2.78], "O186": [1.88, -2.79, 1.05], "Hf175": [-0.26, -2.03, -2.92], "In35": [0.63, -1.57, 3.17], "Hf169": [0.31, -3.58, 0.05], "O99": [1.05, 3.3, 1.23], "O74": [-1.97, 3.39, 0.71], "O216": [-0.16, 3.89, -1.77], "Hf148": [-0.3, 4.37, 0.19], "O86": [-1.36, -4.74, -0.44], "O98": [0.18, -5.16, 1.5], "O94": [1.54, -5.27, -0.51]}}, "change of HSE06's formation energy in a cell of twice the area, eV": 0.03}, {"charge": "−1", "formation_energy_eV": {"HSE06": 8.31, "HISS": 9.2, "r²SCAN": 7.55}, "in_HSE06": {"net_spin_moment_mu_B": 0, "atoms": [{"atom": "Ga261", "bonds_angstrom": {"O244": 1.912, "O108": 1.948, "O238": 1.969, "O256": 1.995, "O183": 2.05, "O207": 2.287}, "iao_charge": 1.01}, {"atom": "In27", "bonds_angstrom": {"O81": 2.067, "O75": 2.069, "O181": 2.115, "O240": 2.183, "O234": 2.207}, "iao_charge": 1.16, "iao_charge_in_the_clean_stack": 1.16}, {"atom": "O207", "bonds_angstrom": {"In31": 2.055, "Hf151": 2.186, "Hf150": 2.279, "Ga261": 2.287}, "bond_angles_degrees": [85.1, 95.2, 96.3, 99.1, 136.1, 157.5], "iao_charge": -0.79, "iao_charge_in_the_clean_stack": -0.83}, {"atom": "In32", "bonds_angstrom": {"O70": 2.11, "O231": 2.152, "O75": 2.201, "O192": 2.202, "O93": 2.237, "O233": 2.253}, "iao_charge": 1.17, "iao_charge_in_the_clean_stack": 1.17}, {"atom": "O230", "bonds_angstrom": {"Zn50": 1.915, "Hf155": 2.057, "In35": 2.155}, "bond_angles_degrees": [97.5, 112.2, 124.3], "iao_charge": -0.99, "iao_charge_in_the_clean_stack": -0.99}, {"atom": "Hf152", "bonds_angstrom": {"O67": 2.011, "O224": 2.033, "O111": 2.117, "O107": 2.118, "O233": 2.144, "O192": 2.206}, "iao_charge": 1.57, "iao_charge_in_the_clean_stack": 1.58}, {"atom": "O231", "bonds_angstrom": {"Zn44": 1.976, "In32": 2.152, "In24": 2.287, "In13": 2.342}, "bond_angles_degrees": [82.7, 91.6, 99.5, 116.8, 119.9, 144.2], "iao_charge": -0.98, "iao_charge_in_the_clean_stack": -0.95}, {"atom": "Hf155", "bonds_angstrom": {"O256": 2.047, "O230": 2.057, "O186": 2.083, "O189": 2.123, "O192": 2.16, "O106": 2.355, "O125": 2.436}, "iao_charge": 1.54, "iao_charge_in_the_clean_stack": 1.55}], "new_bonds_angstrom": {"In24–O231": 2.29, "In27–O240": 2.18, "In35–O230": 2.16, "In36–O222": 2.36, "Zn49–O99": 2.12, "O108–Ga261": 1.95, "Hf151–O207": 2.19, "O183–Ga261": 2.05, "O207–Ga261": 2.29, "O238–Ga261": 1.97, "O244–Ga261": 1.91, "O256–Ga261": 2.0}, "broken_bonds_angstrom": {"In27–O207": 3.99, "In32–O230": 3.16, "Hf152–O231": 3.1, "Hf155–O238": 3.75}, "largest_move_of_a_host_atom_angstrom": {"within 5 Å": 1.37, "beyond": 0.74}, "included_correction_for_periodic_images_eV": 0.05, "near_atoms_angstrom": {"Ga261": [-0.11, -0.09, -0.33], "O238": [-0.15, -0.01, 1.64], "O256": [1.88, 0.09, -0.31], "O108": [-0.88, 1.63, -0.8], "O244": [-0.12, -1.97, -0.68], "O183": [0.07, -0.11, -2.37], "O207": [-2.36, -0.44, -0.11], "Zn46": [0.55, 1.66, 2.2], "In31": [-2.32, -1.83, 1.4], "Hf156": [0.02, 1.95, -2.76], "Hf155": [3.14, -1.33, 0.45], "Hf150": [-2.96, 1.75, -0.3], "O62": [-0.62, -2.83, 1.88], "Hf175": [-0.16, -2.02, -2.81], "In35": [0.58, -1.44, 3.15], "O230": [2.61, -1.28, 2.43], "Hf169": [0.43, -3.77, 0.09], "O186": [2.13, -3.1, 0.9], "O125": [3.78, 0.89, 1.2], "O189": [3.12, -2.46, -1.35], "O81": [-0.73, 2.09, 3.73], "Zn50": [3.02, 0.41, 3.24], "In27": [-2.43, 0.93, 3.64], "O234": [-1.07, -0.66, 4.35], "Hf151": [-4.41, -0.87, -0.73], "O75": [-3.31, -0.84, 3.02], "O111": [-3.63, -2.82, -0.3], "O106": [4.47, -0.26, -1.17], "Zn44": [2.7, -3.58, 2.74], "O181": [-3.66, 2.58, 3.16], "O233": [-3.81, -3.27, 2.3], "O192": [5.16, -2.0, 0.84], "O70": [5.02, 0.17, 3.6], "In32": [-5.32, -1.74, 2.96], "O67": [4.28, -4.81, -0.06], "Hf152": [-5.02, -4.05, 0.71], "O240": [-3.56, 1.22, 5.49], "O231": [4.55, -3.51, 3.42], "O224": [-4.18, -5.31, -0.63], "O93": [-4.76, -1.95, 5.12], "O107": [-4.72, 5.37, 2.09], "In13": [4.66, 5.15, 3.56], "In24": [4.95, -3.65, 5.66]}}, "change of HSE06's formation energy in a cell of twice the area, eV": 0.05, "higher_forms_without_the_electronic_search": {"r²SCAN": [{"eV_higher": 0.06, "net_spin_moment_mu_B": 0, "new_bonds_angstrom": {"Zn50–O238": 2.26, "O108–Ga261": 1.94, "O183–Ga261": 2.01, "O207–Ga261": 2.08, "O244–Ga261": 1.9, "O256–Ga261": 1.9}}]}}], "to_add_to_HSE06's_formation_energies_eV": {"with Hf from amorphous HfO₂ that is in equilibrium with the element O": -10.39}, "charges_tried_and_not_held": {"r²SCAN": {"+3": "a hole lay in the stack's own filled states, wholly or in part", "+2": "a hole lay in the stack's own filled states, wholly or in part"}}, "agreement_of_the_functionals": {"formation_energies_of_one_sign": "3 of 3"}, "run_times": ["r²SCAN relaxation in our DFT code, 18 runs (260 atoms): 135 to 1,886 s each on 16 vCPUs (AMD EPYC, AMD EPYC 9755, Intel Xeon, Intel Xeon Platinum 8259CL).", "search of the defect's forms with the learned potential PET-MAD, 2 runs (260 atoms): 248 to 290 s each on 16 vCPUs (Intel Xeon).", "r²SCAN single point with a search for lower states in our DFT code, 4 runs (260 atoms): 199 to 318 s each on 32 vCPUs (AMD EPYC).", "r²SCAN rough single points on the proposed forms in our DFT code, 4 runs (260 atoms): 125 to 1,039 s each on 16 vCPUs (AMD EPYC, Intel Xeon).", "relaxations with a learned potential, and not DFT, 6 runs (260 atoms): 7 to 14 s each on one shared H100.", "HSE06 relaxation in our DFT code (260 atoms): 35 s on one H200.", "HSE06 single point with a search for lower states in our DFT code (260 atoms): 1,199 s on 32 vCPUs (AMD EPYC).", "HSE06 relaxation in our DFT code, 9 runs (260 to 520 atoms): 25 to 148 s each on one H100.", "HSE06 single point with a search for lower states in our DFT code, 4 runs (260 atoms): 63 to 71 s each on one H100.", "HISS single point with a search for lower states in our DFT code, 3 runs (260 atoms): 80 to 82 s each on one H100.", "HISS single point with a search for lower states in our DFT code (260 atoms): 1,479 s on 32 vCPUs (AMD EPYC).", "TASK single point with a search for lower states in our DFT code, 3 runs (260 atoms): 19 to 21 s each on one H100.", "TASK single point with a search for lower states in our DFT code (260 atoms): 177 s on 32 vCPUs (AMD EPYC).", "r²SCAN relaxation in our DFT code (260 atoms): 20 s on one H100."]}